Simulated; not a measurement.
{"formula": "Zr3Co4As4", "space_group": "Pm", "property": "electric field gradients and quadrupole couplings", "method": {"name": "r²SCAN", "program": "dft", "known_error": "In our tests on 74 crystals, none a known magnet or with a U, 83 quadrupole couplings lay typically 10% from the measured ones, but small ones can be far off, and in four salts with nearly degenerate d orbitals Fe's Mössbauer splittings were mostly 1.6 to 3 times too large."}, "notes": ["The gradients are for atoms at rest. Vzz is the tensor's principal value of largest size. A coupling is the size of eQVzz/h, for the isotope's tabulated quadrupole moment Q (Stone, IAEA, INDC(NDS)-0833, 2021). A site's number counts its element's sites in the structure's order.", "The gradients are those of the magnetic state, whose order, uneven filling of the orbitals or slight distortion can give a site a gradient or an asymmetry that the structure's symmetry forbids. Where it makes a site's atoms differ, the largest is given. An NQR line leaves out the hyperfine field of that order, which would split it.", "The remaining notes are on the crystal's structure and ground state.", "r²SCAN puts the magnetic metals Cr, Fe and Co too low in energy beside many of their compounds, so one that has been made can seem unstable, most of all where that element is among its competing phases.", "r²SCAN can give a metal moments that are too large, or that the real one lacks, and can choose the wrong order."], "caution": "Some of these results are doubtful; see the notes after them.", "values": {"sites": {"Zr1": {"Vzz_1e21_V_per_m2": -2.42, "asymmetry": 0.88, "isotope": "91Zr", "quadrupole_coupling_size_MHz": 10.3, "highest_NQR_line_MHz": 2.78}, "Zr2": {"Vzz_1e21_V_per_m2": -4.53, "asymmetry": 0.1, "isotope": "91Zr", "quadrupole_coupling_size_MHz": 19.3, "highest_NQR_line_MHz": 5.77}, "Zr3": {"Vzz_1e21_V_per_m2": -7.32, "asymmetry": 0.65, "isotope": "91Zr", "quadrupole_coupling_size_MHz": 31.1, "highest_NQR_line_MHz": 8.73}, "Co1": {"Vzz_1e21_V_per_m2": 3.51, "asymmetry": 0.83, "isotope": "59Co", "quadrupole_coupling_size_MHz": 35.6, "highest_NQR_line_MHz": 7.06}, "Co2": {"Vzz_1e21_V_per_m2": -1.9, "asymmetry": 0.74, "isotope": "59Co", "quadrupole_coupling_size_MHz": 19.3, "highest_NQR_line_MHz": 3.9}, "Co3": {"Vzz_1e21_V_per_m2": 8.98, "asymmetry": 0.28, "isotope": "59Co", "quadrupole_coupling_size_MHz": 91.2, "highest_NQR_line_MHz": 19.4}, "Co4": {"Vzz_1e21_V_per_m2": 3.83, "asymmetry": 0.64, "isotope": "59Co", "quadrupole_coupling_size_MHz": 38.9, "highest_NQR_line_MHz": 7.97}, "As1": {"Vzz_1e21_V_per_m2": 3.66, "asymmetry": 0.09, "Vzz_axis": "at 83° to its shortest bond (to Co)", "isotope": "75As", "quadrupole_coupling_size_MHz": 27.5, "highest_NQR_line_MHz": 13.8}, "As2": {"Vzz_1e21_V_per_m2": -8.86, "asymmetry": 0.82, "Vzz_axis": "towards a neighbouring Zr", "isotope": "75As", "quadrupole_coupling_size_MHz": 66.6, "highest_NQR_line_MHz": 36.9}, "As3": {"Vzz_1e21_V_per_m2": 8.03, "asymmetry": 0.5, "Vzz_axis": "at 58° to its shortest bond (to Co)", "isotope": "75As", "quadrupole_coupling_size_MHz": 60.4, "highest_NQR_line_MHz": 31.4}, "As4": {"Vzz_1e21_V_per_m2": 3.45, "asymmetry": 0.09, "Vzz_axis": "at 56° to its shortest bond (to Co)", "isotope": "75As", "quadrupole_coupling_size_MHz": 26.0, "highest_NQR_line_MHz": 13.0}}}, "structure": {"cell": {"a": 6.429, "b": 3.874, "c": 7.098, "beta": 92.17}, "sites": [["Zr", "1a", 0, 0, 0], ["Zr", "1a", 0.4914, 0, 0.856], ["Zr", "1b", 0.5255, 0.5, 0.4725], ["Co", "1a", 0.3945, 0, 0.225], ["Co", "1a", 0.8762, 0, 0.6235], ["Co", "1b", 0.1597, 0.5, 0.7166], ["Co", "1b", 0.6642, 0.5, 0.1112], ["As", "1a", 0.2271, 0, 0.5306], ["As", "1a", 0.7625, 0, 0.2993], ["As", "1b", 0.2885, 0.5, 0.0688], ["As", "1b", 0.7859, 0.5, 0.7899]], "relaxed_in": "r²SCAN", "starting_structure": "a calculated one from the Open Quantum Materials Database"}, "ground_state": {"method": "r²SCAN", "program": "dft", "energy_above_hull_meV_per_atom": 78, "magnetic_order": "antiferromagnetic"}, "notes_on_the_results": {"notes": ["By Löwdin's projections, As1's p orbital along the axis of Vzz holds 1.28 electrons, and the two across it 1.31 each on average; As2's p orbital along the axis of Vzz holds 1.34 electrons, and the two across it 1.26 each on average; As3's p orbital along the axis of Vzz holds 1.27 electrons, and the two across it 1.31 each on average. These counts move charge from anions to cations, so they compare only between sites with like neighbours, and to about 0.03 electron. In our tests an imbalance of under 0.2 electron followed the gradient poorly.", "At Zr1, Zr2, Zr3, Co1, Co2, Co3 and Co4, a coarser mesh of k-points may change the gradient by up to a quarter, or by 0.04 × 10²¹ V/m² where it is small.", "Where the asymmetry is near 1, Vzz's sign and axis say little."]}, "run_times": {"this_property": ["r²SCAN single point with electric field gradients, 2 runs (22 atoms, spin-polarised): 3.1 min (264 k-points) and 8.7 min (560 k-points) on 16 vCPUs (Intel Xeon).", "r²SCAN single point (22 atoms, 256 k-points, spin-polarised): 5.3 min on 16 vCPUs (Intel Xeon).", "Together these used 4.6 vCPU-hours."]}}